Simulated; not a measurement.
{"formula": "PrMn4Al8", "space_group": "I4/mmm", "property": "Bader charges", "method": {"name": "r²SCAN, with Bader's analysis of the density", "program": "our DFT code", "known_error": "In our tests on ten compounds of lanthanides with 4f in the core, our DFT code's charge on the lanthanide was 0.03 to 0.08 e higher than VASP's, and no other element's differed by more."}, "notes": ["Sites are numbered by element in the order of the structure's list, and are given only where an element's atoms differ by 0.05 e or more.", "A Bader charge is not an oxidation state: in a salt it's usually smaller, and in an alloy it also counts how the atoms share the space.", "Our own script averages the atoms' charges, and gives any maximum of the density on a bond between two like atoms of a non-metal or metalloid to those atoms.", "Electrons between the atoms, as in an electride, count as an atom's unless the density has a maximum there.", "The remaining notes are on the crystal's structure and ground state.", "Pr is calculated as trivalent, with its 4f electrons held in the core, so their moment and levels are left out. Its PAW file is pslibrary's, regenerated with an added f projector that was set by agreement with VASP.", "A non-collinear magnetic order, of which none was calculated, may be lower.", "r²SCAN can give a metal moments that are too large, or that the real one lacks, and can choose the wrong order."], "caution": "The crystal's structure or ground state is in some doubt; see the notes after the results.", "structure": {"cell": {"a": 8.999, "c": 5.128}, "sites": [["Pr", "2a", 0, 0, 0], ["Mn", "8f", 0.25, 0.25, 0.25], ["Al", "8i", 0.345, 0, 0], ["Al", "8j", 0.2753, 0.5, 0]], "relaxed_in": "r²SCAN", "starting_structure": "a calculated one from the Materials Project"}, "values": {"mean_charges_e": {"Pr": 1.3, "Mn": -0.94, "Al": 0.31}, "charges_of_unlike_sites_e": {"Al1": 0.27, "Al2": 0.34}, "mean_basin_volumes_Å3": {"Pr": 20.0, "Mn": 17.8, "Al": 14.6}}, "ground_state": {"method": "r²SCAN", "program": "our DFT code", "energy_above_hull_meV_per_atom": 14, "magnetic_order_without_4f_moments": "antiferromagnetic"}, "notes_on_the_results": {"notes": ["The remaining notes are on the crystal's structure and ground state.", "Against the structure on which the magnetic orders were first compared, the lowest one's relaxation strains the crystal by up to 2.0% and shifts atoms by up to 0.04 Å."]}, "run_times": {"this_property": ["Our DFT code, r²SCAN single point with Bader charges (26 atoms, 324 k-points, spin-polarised): 54 s on 16 vCPUs (AMD EPYC)."]}}